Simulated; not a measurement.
{"case": "Si in place of Al, Ga or In at the interface of In₀.₅Al₀.₅P on In₀.₅Ga₀.₅P(001)", "method": "The results below are calculated by density functional theory, and not measured. Each follows the name of its functional. The learned potential PET-MAD relaxed 144 starting structures. From its lowest and displacements of the best, r²SCAN in our DFT code (PAW, 500 eV, Gaussian smearing of 0.1 eV) relaxed 23 to 0.02 eV/Å on a shifted 3×3 k-mesh, and gave the listed sites' values on 7×7. The cell keeps the clean superlattice's size. HSE06, also in our DFT code, ran on the whole cell at r²SCAN's structures. Its value is its difference from r²SCAN on 3×3, added to r²SCAN's. Taking that on 2×2 instead moves the energies and shifts that are given by up to 0.03 eV. Band edges are the bulk crystal's in the same functional, placed in the cell by the potential at its atoms. For the lower density, only each region's lowest site, and any undistorted rival of a distorted one, were relaxed again by r²SCAN in a wider cell, with spin where they had it and values on 4×4. The meshes leave a change of under about 0.03 eV between the densities unresolved. A site has spin only where a moment is given. Nothing has spin–orbit coupling.", "check_against_measurements": "Eight partition energies, of B, P and As between Si or Ge and SiGe and of Be and Zn at junctions on GaAs and InP, were compared with values worked out from measured concentrations, after scaling to the measured alloy where that differed. r²SCAN had the preferred side right in all eight and missed them by 0.05 eV (root mean square), and HSE06 by 0.07 eV, against 0.12 eV for guessing no preference. Arsenic was tested only against Ge, and the values on Si are means over two ordered alloys, of which that with 25% Ge gave P no preference. No measurement tested the segregation energies to the interface itself, the shifts, the offsets, any interstitial, any other dopant or host, or any other sort of junction.", "numerical_checks": "In 13 cases at such junctions, r²SCAN single points in VASP came within 0.02 eV of our DFT code's for one segregation energy each and any shift, and a finer k-mesh moved those by up to 0.02 eV. A longer search found no lower site for that energy. In eight more, with Li, Na, Cu, Br, Tl, Pb, Sc and Cd, r²SCAN in VASP came within 0.03 eV.", "limits": "This is one ordered interface at 0 K, with one dopant atom in each cell. It has no steps, dislocations, vacancies, clusters or second phases, which can dominate a real sample, and nothing tests whether so much of the dopant would dissolve.", "interface": "Calculated figures here are r²SCAN's, unless another method is named. The cell is a coherent (001) superlattice of 28 Å of In₀.₅Ga₀.₅P and 28 Å of In₀.₅Al₀.₅P, in the zinc-blende structure, at r²SCAN's lattice constant of In₀.₅Ga₀.₅P (a = 5.679 Å). The In₀.₅Al₀.₅P is compressed by 0.1% in the plane. The In₀.₅Ga₀.₅P is an ordered stand-in for the random alloy, in which every P has two In and two Ga neighbours. Its cations have the CuAu order, along an axis in the interface's plane. The In₀.₅Al₀.₅P is an ordered stand-in for the random alloy, in which every P has two In and two Al neighbours. Its cations have the CuAu order, along an axis in the interface's plane. The two crystals share a plane of P at each interface, which is counted with the crystal below it. The atoms and the period were relaxed in r²SCAN from the ideal lattice's sites. No intermixed or stepped interface was tried, and there are no dislocations.", "definitions": "The segregation energy is that of the cell with Si on the lowest site found at the interface, less that with it on the lowest found in one side's interior, both in place of Al, Ga or In. It is negative where the dopant prefers the interface, which reaches from about 4.5 Å under the boundary to 3.6 Å over it. The boundary is the height at which In₀.₅Ga₀.₅P, below, meets In₀.₅Al₀.₅P. The energies in sites count from that lowest site at the interface. Every cell is neutral and has one dopant, so in an interior too the dopants form a sheet. Its carriers can pass to the other side, 1 to 2 nm away, so that reference isn't a bulk crystal's at a set Fermi level. The shift is the rise that the dopant gives to the bands of In₀.₅Al₀.₅P against those of In₀.₅Ga₀.₅P, from the electrostatic potential at each side's deep atoms, followed along its slope to the boundary. Only one of the cell's two interfaces is doped. An offset is the edge of In₀.₅Al₀.₅P less that of In₀.₅Ga₀.₅P. Sites that replace different atoms are compared at the chemical potentials that the crystals InP, GaP and AlP set. It wasn't tried in place of P or as an interstitial, where it may lie lower.", "dopant_density_in_1e14_per_cm2": 1.55, "segregation_energy_eV": {"from the interior of In₀.₅Ga₀.₅P": {"r2SCAN": 0.01, "HSE06": 0.01}, "from the interior of In₀.₅Al₀.₅P": {"r2SCAN": -0.17, "HSE06": -0.15}}, "band_offset_shift_eV": {"r2SCAN": null, "HSE06": null}, "lowest_site_at_the_interface": {"relaxed_in": "r2SCAN", "place": "the fourth atomic layer of In₀.₅Ga₀.₅P", "sort": "in place of In", "height_over_the_boundary_A": -4.3, "neighbours": "4 P at 2.29 Å", "replaces_atom": 65}, "partition_energy_eV": {"inside In₀.₅Al₀.₅P less inside In₀.₅Ga₀.₅P": {"r2SCAN": 0.19, "HSE06": 0.16}}, "band_offsets_eV": {"r2SCAN": {"clean": {"valence": -0.23, "conduction": 0.32}}, "HSE06": {"clean": {"valence": -0.23, "conduction": 0.28}}}, "at_a_lower_density_in_r2SCAN": {"dopant_density_in_1e14_per_cm2": 0.78, "segregation_energy_eV": {"from the interior of In₀.₅Ga₀.₅P": 0.05, "from the interior of In₀.₅Al₀.₅P": -0.13}, "band_offset_shift_eV": null, "neighbours_at_the_interface": "4 P at 2.30 Å"}, "sites": [{"relaxed_in": "r2SCAN", "place": "the interior of In₀.₅Ga₀.₅P", "sort": "in place of In", "height_over_the_boundary_A": -15.6, "neighbours": "4 P at 2.29 Å", "replaces_atom": 33, "counts_as_the_interface": false, "energy_eV": {"r2SCAN": -0.01, "HSE06": -0.01}}, {"relaxed_in": "r2SCAN", "place": "the interior of In₀.₅Ga₀.₅P", "sort": "in place of Ga", "height_over_the_boundary_A": -15.6, "neighbours": "4 P at 2.32 to 2.34 Å", "replaces_atom": 35, "counts_as_the_interface": false, "energy_eV": {"r2SCAN": 0.23}}, {"relaxed_in": "r2SCAN", "place": "the eighth atomic layer of In₀.₅Ga₀.₅P", "sort": "in place of In", "height_over_the_boundary_A": -9.9, "neighbours": "4 P at 2.29 Å", "replaces_atom": 49, "counts_as_the_interface": false, "energy_eV": {"r2SCAN": -0.01}}, {"relaxed_in": "r2SCAN", "place": "the fourth atomic layer of In₀.₅Ga₀.₅P", "sort": "in place of In", "height_over_the_boundary_A": -4.3, "neighbours": "4 P at 2.29 Å", "replaces_atom": 65, "counts_as_the_interface": true, "energy_eV": {"r2SCAN": 0.0, "HSE06": 0.0}, "band_offset_shift_eV": {"r2SCAN": null, "HSE06": null}}, {"relaxed_in": "r2SCAN", "place": "the fourth atomic layer of In₀.₅Ga₀.₅P", "sort": "in place of Ga", "height_over_the_boundary_A": -4.2, "neighbours": "4 P at 2.32 to 2.33 Å", "replaces_atom": 67, "counts_as_the_interface": true, "energy_eV": {"r2SCAN": 0.25}, "band_offset_shift_eV": {"r2SCAN": null}}, {"relaxed_in": "r2SCAN", "place": "the second atomic layer of In₀.₅Ga₀.₅P", "sort": "in place of In", "height_over_the_boundary_A": -1.5, "neighbours": "4 P at 2.29 to 2.31 Å", "replaces_atom": 73, "counts_as_the_interface": true, "energy_eV": {"r2SCAN": 0.0, "HSE06": -0.01}, "band_offset_shift_eV": {"r2SCAN": null, "HSE06": null}}, {"relaxed_in": "r2SCAN", "place": "the first atomic layer of In₀.₅Al₀.₅P", "sort": "in place of In", "height_over_the_boundary_A": 1.4, "neighbours": "4 P at 2.31 to 2.33 Å", "replaces_atom": 81, "counts_as_the_interface": true, "energy_eV": {"r2SCAN": 0.18}, "band_offset_shift_eV": {"r2SCAN": null}}, {"relaxed_in": "r2SCAN", "place": "the interior of In₀.₅Al₀.₅P", "sort": "in place of Al", "height_over_the_boundary_A": 12.8, "neighbours": "4 P at 2.32 to 2.33 Å", "replaces_atom": 115, "counts_as_the_interface": false, "energy_eV": {"r2SCAN": 0.34}}, {"relaxed_in": "r2SCAN", "place": "the interior of In₀.₅Al₀.₅P", "sort": "in place of In", "height_over_the_boundary_A": 12.8, "neighbours": "4 P at 2.32 Å", "replaces_atom": 113, "counts_as_the_interface": false, "energy_eV": {"r2SCAN": 0.17, "HSE06": 0.15}}], "change_in_an_electrons_potential_energy": {"about": "In r²SCAN, with the dopant on that lowest site: the median over the other atoms in slices of 4 Å, against the deep atoms of In₀.₅Ga₀.₅P.", "height_over_the_boundary_A": [-26, -22, -18, -14, -10, -6, -1, 2, 6, 10, 14, 18, 22, 26, 28], "eV": [0.01, 0.01, 0.01, 0.0, -0.02, -0.06, -0.07, -0.04, -0.04, -0.03, -0.02, -0.01, -0.01, 0.0, 0.0]}, "why_null": ["For r²SCAN's shift, HSE06's shift, the lower density's shift and a shift in sites: the doped cell has a partly filled band or bent bands, so that the shift depends on where it's read."], "structures": {"about": "Cartesian positions in Å, both relaxed in r²SCAN. The doped one has the lowest site at the interface, and began from PET-MAD's relaxed structure. Atoms count from 1.", "cell": [[8.032, 0.0, 0.0], [0.0, 8.032, 0.0], [0.0, 0.0, 56.7948]], "boundary_z": 27.65, "clean": ["In 0.000 -0.001 0.709", "In 4.016 4.017 0.709", "Ga 4.015 0.001 0.718", "Ga 0.000 4.015 0.718", "P 2.092 -0.088 2.131", "P 6.108 3.928 2.131", "P 5.939 0.087 2.131", "P 1.923 4.103 2.131", "In 2.006 2.008 3.546", "In 6.024 6.024 3.546", "Ga 2.008 6.024 3.549", "Ga 6.022 2.008 3.549", "P 4.099 1.923 4.965", "P 0.085 5.938 4.965", "P 3.931 6.111 4.965", "P -0.088 2.094 4.965", "In -0.001 0.000 6.382", "In 4.013 4.017 6.383", "Ga 4.015 0.001 6.382", "Ga -0.002 4.016 6.383", "P 2.093 -0.084 7.800", "P 6.108 3.932 7.800", "P 5.936 0.088 7.800", "P 1.920 4.103 7.800", "In 2.003 2.009 9.218", "In 6.021 6.026 9.218", "Ga 2.006 6.026 9.217", "Ga 6.019 2.010 9.217", "P 4.098 1.927 10.635", "P 0.083 5.941 10.635", "P 3.927 6.114 10.635", "P -0.090 2.097 10.635", "In -0.005 0.003 12.053", "In 4.010 4.020 12.053", "Ga 4.011 0.005 12.052", "Ga -0.005 4.019 12.052", "P 2.089 -0.079 13.470", "P 6.104 3.936 13.470", "P 5.933 0.092 13.470", "P 1.916 4.108 13.471", "In 2.001 2.014 14.888", "In 6.017 6.030 14.887", "Ga 2.002 6.031 14.888", "Ga 6.017 2.014 14.887", "P 4.095 1.931 16.305", "P 0.079 5.945 16.305", "P 3.924 6.118 16.305", "P -0.093 2.101 16.305", "In -0.006 0.007 17.723", "In 4.009 4.025 17.724", "Ga 4.009 0.009 17.723", "Ga -0.008 4.023 17.723", "P 2.088 -0.077 19.141", "P 6.103 3.939 19.141", "P 5.931 0.095 19.140", "P 1.914 4.110 19.140", "In 2.003 2.016 20.559", "In 6.019 6.033 20.559", "Ga 2.002 6.032 20.558", "Ga 6.018 2.016 20.558", "P 4.097 1.931 21.976", "P 0.081 5.945 21.976", "P 3.924 6.117 21.976", "P -0.092 2.100 21.976", "In -0.002 0.006 23.395", "In 4.012 4.024 23.395", "Ga 4.012 0.008 23.391", "Ga -0.005 4.022 23.392", "P 2.093 -0.081 24.811", "P 6.108 3.936 24.811", "P 5.933 0.088 24.809", "P 1.916 4.102 24.810", "In 2.009 2.010 26.233", "In 6.024 6.029 26.233", "Ga 2.007 6.026 26.224", "Ga 6.024 2.011 26.223", "P 4.107 1.921 27.649", "P 0.090 5.936 27.649", "P 3.925 6.110 27.648", "P -0.090 2.093 27.648", "In 0.003 -0.001 29.070", "In 4.018 4.015 29.071", "Al 4.018 -0.002 29.066", "Al 0.001 4.014 29.065", "P 2.102 -0.095 30.490", "P 6.117 3.923 30.490", "P 5.936 0.083 30.490", "P 1.918 4.098 30.490", "In 2.013 2.001 31.914", "In 6.028 6.019 31.915", "Al 2.011 6.017 31.911", "Al 6.028 2.003 31.911", "P 4.112 1.911 33.335", "P 0.095 5.926 33.335", "P 3.929 6.106 33.335", "P -0.086 2.091 33.335", "In 0.005 -0.007 34.757", "In 4.020 4.008 34.758", "Al 4.022 -0.008 34.756", "Al 0.004 4.008 34.757", "P 2.104 -0.099 36.179", "P 6.119 3.917 36.179", "P 5.939 0.081 36.179", "P 1.922 4.098 36.180", "In 2.014 1.999 37.602", "In 6.029 6.015 37.602", "Al 2.014 6.016 37.601", "Al 6.029 1.999 37.601", "P 4.112 1.910 39.024", "P 0.096 5.926 39.024", "P 3.931 6.107 39.024", "P -0.085 2.091 39.024", "In 0.004 -0.007 40.446", "In 4.019 4.009 40.446", "Al 4.021 -0.008 40.447", "Al 0.003 4.009 40.446", "P 2.103 -0.096 41.868", "P 6.117 3.920 41.868", "P 5.938 0.085 41.869", "P 1.921 4.101 41.868", "In 2.010 2.003 43.290", "In 6.026 6.019 43.291", "Al 2.010 6.019 43.290", "Al 6.027 2.003 43.291", "P 4.109 1.914 44.712", "P 0.092 5.930 44.712", "P 3.928 6.111 44.713", "P -0.088 2.096 44.714", "In 0.000 -0.004 46.135", "In 4.015 4.013 46.134", "Al 4.017 -0.002 46.135", "Al 0.000 4.014 46.135", "P 2.098 -0.090 47.557", "P 6.114 3.926 47.557", "P 5.935 0.091 47.558", "P 1.918 4.107 47.557", "In 2.007 2.008 48.979", "In 6.024 6.025 48.979", "Al 2.008 6.024 48.980", "Al 6.024 2.009 48.980", "P 4.106 1.918 50.401", "P 0.090 5.934 50.402", "P 3.926 6.117 50.402", "P -0.091 2.101 50.402", "In 0.000 0.001 51.822", "In 4.015 4.017 51.822", "Al 4.016 0.002 51.826", "Al -0.001 4.018 51.826", "P 2.096 -0.091 53.247", "P 6.112 3.926 53.247", "P 5.935 0.094 53.246", "P 1.919 4.109 53.246", "In 2.008 2.009 54.666", "In 6.023 6.026 54.666", "Al 2.007 6.025 54.671", "Al 6.024 2.010 54.672", "P 4.102 1.918 56.089", "P 0.085 5.933 56.088", "P 3.929 6.115 56.088", "P -0.087 2.098 56.088"], "doped": ["In 0.006 -0.020 0.736", "In 4.022 3.996 0.735", "Ga 4.022 -0.020 0.744", "Ga 0.006 3.996 0.743", "P 2.098 -0.108 2.163", "P 6.113 3.908 2.162", "P 5.946 0.067 2.163", "P 1.930 4.083 2.162", "In 2.014 1.988 3.583", "In 6.029 6.003 3.583", "Ga 2.014 6.003 3.586", "Ga 6.029 1.988 3.586", "P 4.107 1.902 5.009", "P 0.091 5.916 5.007", "P 3.937 6.088 5.009", "P -0.079 2.074 5.007", "In 0.006 -0.021 6.428", "In 4.022 3.995 6.434", "Ga 4.022 -0.021 6.430", "Ga 0.006 3.995 6.432", "P 2.099 -0.107 7.851", "P 6.117 3.909 7.857", "P 5.945 0.065 7.851", "P 1.927 4.081 7.857", "In 2.012 1.984 9.277", "In 6.032 6.006 9.277", "Ga 2.013 6.005 9.277", "Ga 6.031 1.984 9.277", "P 4.107 1.898 10.697", "P 0.092 5.923 10.704", "P 3.936 6.092 10.697", "P -0.080 2.067 10.703", "In 0.006 -0.021 12.139", "In 4.022 3.995 12.111", "Ga 4.022 -0.021 12.125", "Ga 0.006 3.995 12.117", "P 2.107 -0.106 13.558", "P 6.113 3.910 13.535", "P 5.937 0.064 13.558", "P 1.931 4.080 13.535", "In 2.024 1.998 14.969", "In 6.020 5.992 14.969", "Ga 2.021 5.991 14.968", "Ga 6.023 1.999 14.968", "P 4.108 1.932 16.410", "P 0.091 5.905 16.376", "P 3.935 6.059 16.410", "P -0.080 2.085 16.376", "In 0.005 -0.021 17.768", "In 4.021 3.995 17.902", "Ga 4.021 -0.020 17.780", "Ga 0.005 3.995 17.812", "P 2.094 -0.098 19.186", "P 6.164 3.903 19.292", "P 5.949 0.057 19.186", "P 1.879 4.089 19.292", "In 1.991 1.947 20.652", "In 6.052 6.045 20.652", "Ga 1.990 6.067 20.651", "Ga 6.052 1.925 20.651", "P 4.113 1.897 22.007", "P 0.082 6.092 22.152", "P 3.929 6.095 22.007", "P -0.072 1.900 22.152", "Si 0.006 -0.020 23.403", "In 4.021 3.996 23.404", "Ga 4.021 -0.020 23.401", "Ga 0.005 3.996 23.403", "P 1.927 -0.096 24.651", "P 6.123 3.907 24.799", "P 6.116 0.056 24.651", "P 1.920 4.085 24.799", "In 1.972 1.963 26.156", "In 6.071 6.029 26.156", "Ga 1.951 6.027 26.148", "Ga 6.092 1.964 26.148", "P 4.118 1.854 27.514", "P 0.089 5.923 27.621", "P 3.925 6.137 27.514", "P -0.078 2.068 27.620", "In 0.006 -0.020 29.042", "In 4.022 3.996 28.911", "Al 4.022 -0.020 28.991", "Al 0.006 3.996 29.023", "P 2.118 -0.109 30.435", "P 6.092 3.906 30.403", "P 5.925 0.067 30.434", "P 1.952 4.085 30.403", "In 2.026 1.997 31.849", "In 6.018 5.994 31.849", "Al 2.025 5.997 31.846", "Al 6.019 1.994 31.846", "P 4.113 1.900 33.285", "P 0.096 5.907 33.262", "P 3.930 6.090 33.285", "P -0.084 2.084 33.262", "In 0.006 -0.021 34.687", "In 4.022 3.995 34.713", "Al 4.022 -0.021 34.707", "Al 0.006 3.995 34.699", "P 2.099 -0.111 36.126", "P 6.124 3.905 36.131", "P 5.945 0.070 36.126", "P 1.920 4.085 36.131", "In 2.011 1.985 37.556", "In 6.032 6.005 37.556", "Al 2.011 6.004 37.556", "Al 6.032 1.986 37.556", "P 4.112 1.896 38.981", "P 0.096 5.913 38.986", "P 3.932 6.094 38.981", "P -0.085 2.077 38.986", "In 0.006 -0.021 40.413", "In 4.022 3.995 40.408", "Al 4.022 -0.021 40.410", "Al 0.006 3.995 40.412", "P 2.105 -0.111 41.838", "P 6.119 3.905 41.837", "P 5.938 0.070 41.838", "P 1.924 4.086 41.837", "In 2.014 1.988 43.265", "In 6.029 6.003 43.265", "Al 2.014 6.003 43.265", "Al 6.029 1.987 43.265", "P 4.112 1.897 44.693", "P 0.096 5.913 44.692", "P 3.931 6.094 44.693", "P -0.085 2.078 44.692", "In 0.005 -0.021 46.119", "In 4.021 3.995 46.120", "Al 4.021 -0.021 46.120", "Al 0.005 3.995 46.120", "P 2.103 -0.111 47.547", "P 6.120 3.905 47.547", "P 5.939 0.070 47.547", "P 1.923 4.086 47.547", "In 2.013 1.988 48.974", "In 6.029 6.004 48.974", "Al 2.013 6.004 48.975", "Al 6.029 1.988 48.975", "P 4.111 1.897 50.402", "P 0.095 5.913 50.402", "P 3.931 6.095 50.402", "P -0.085 2.079 50.402", "In 0.005 -0.020 51.827", "In 4.021 3.996 51.828", "Al 4.021 -0.020 51.830", "Al 0.005 3.996 51.831", "P 2.102 -0.112 53.257", "P 6.118 3.904 53.257", "P 5.941 0.071 53.257", "P 1.925 4.087 53.257", "In 2.013 1.988 54.681", "In 6.029 6.004 54.681", "Al 2.013 6.004 54.686", "Al 6.029 1.988 54.686", "P 4.108 1.897 56.109", "P 0.092 5.914 56.109", "P 3.935 6.094 56.109", "P -0.081 2.078 56.109"]}, "run_times": ["r²SCAN relaxation in our DFT code, 24 runs (160 atoms): 150 to 495 s each on 16 vCPUs (AMD EPYC, Intel Xeon).", "search of the dopant's sites with the learned potential PET-MAD (160 atoms): 459 s on 16 vCPUs (AMD EPYC).", "r²SCAN single point in our DFT code, 22 runs (2 to 160 atoms): 5 to 540 s each on 16 vCPUs (AMD EPYC).", "r²SCAN single point in our DFT code, 14 runs (160 to 320 atoms): 246 to 606 s each on 32 vCPUs (AMD EPYC).", "r²SCAN relaxation in our DFT code, 8 runs (160 to 320 atoms): 130 to 494 s each on 32 vCPUs (AMD EPYC).", "run in our DFT code that needed a larger machine, 3 runs (160 atoms): 545 to 1,341 s each on 60 vCPUs (AMD EPYC, Intel Xeon).", "r²SCAN single point in our DFT code, 3 runs (160 atoms): 1,136 to 1,467 s each on 60 vCPUs (AMD EPYC, Intel Xeon).", "HSE06 single point in our DFT code, 9 runs (160 atoms): 114 to 294 s each on 32 vCPUs (AMD EPYC).", "HSE06 single point in our DFT code, 3 runs (2 to 160 atoms): 8 to 191 s each on 16 vCPUs (AMD EPYC).", "r²SCAN band edges of a bulk crystal in our DFT code, 4 runs (8 atoms): 6 to 13 s each on 16 vCPUs (AMD EPYC).", "HSE06 band edges of a bulk crystal in our DFT code, 2 runs (8 atoms): 25 to 29 s each on 16 vCPUs (AMD EPYC)."]}